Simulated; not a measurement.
{"material": "amorphous Sc₀.₇Sr₀.₃O₁.₃₅ on GaN", "family": "amorphous insulators on GaN and silicon carbide", "design": {"channel": "GaN", "host": "Sc", "guest": "Sr", "share": 0.3, "nitrogen": 0}, "what": "one cell of amorphous Sc₀.₇Sr₀.₃O₁.₃₅", "formula": "Sc30Sr13O58", "method": "Quenched from the melt with the learned potential PET-MAD, which also gave the vibrations, and relaxed with its cell in r²SCAN (our DFT code). The gap with vibrations is from one snapshot, so its difference from the gap at rest is noisy. A gap is at Γ. It passes over one filled level for every 20 anions, and up to as many empty ones that are spread over fewer than ten atoms. Our DFT code is version 0.2.0, and VASP is version 6.6.1, in our patched build r10. PET-MAD gives forces in two ways, as the gradient of its energy and by a quicker direct prediction, which needn't agree with it. This cell was quenched with the gradient, and the glasses in the method's own check against measurements with the direct forces. The optical permittivity is from r²SCAN in VASP.", "check_against_measurements": {"summary": "Barriers for holes were compared with 18 photoemission values from three groups, mostly of simple oxides on GaN. A change of insulator within one group's values was 0.63 eV off, against 1.03 eV for predicting no change, but among the metal oxides alone it was hardly better than predicting no change. Barriers for electrons failed the same check (1.6 eV off, no better than no change), and oxynitrides, the interface's own dipole and the other properties are unchecked.", "properties": {"barrier for holes": {"bar": "missed, with an error in a change of 0.63 eV, where 0.5 was allowed and predicting no change gives 1.03", "least_change_taken_as_resolved": "0.65 eV"}}, "failed": {"barrier for electrons": "an error in a change of 1.63 eV, against a bar of 0.50 and 1.60 for predicting no change"}}, "known_limit": "Against 12 measured cases on GaN and SiC, ten of this method's conduction edges were within about 0.8 eV, as often high as low. MgO's was about 3 eV too low, and that of an oxide of Al and Ti 1.5 eV too high. So a change in the barrier for electrons between insulators was no better than predicting none.", "caveats": ["By our own rule, a cell is partly crystallised if its cations' strongest Bragg peak is over half a perfect crystal's. Glassy ones have 0.15 to 0.4 of it, and some lie between.", "The hybrid's gaps of these glasses can miss those of real films by about 2 eV either way. Silica's is 9.9 eV against a measured 8.9 (Afanas'ev and Stesmans, 2000), and MgO's barriers on GaN are 2.3 eV for holes and 0.1 for electrons, against a measured 1.2 and 2.8 (Supardan and colleagues, 2019)."], "quench_ps": 14.1, "partly_crystallised": false, "density_g_cm3": 3.925, "optical_permittivity_zz": 3.721, "gap_ev": {"r2scan": 4.197, "hse06": 5.204, "dielectric_dependent_pbe0": 6.111, "dielectric_dependent_pbe0_with_vibrations": 6.024}, "cations": {"Sc": {"anions_around": 5.433, "median_bond_angstrom": 2.091}, "Sr": {"anions_around": 6.308, "median_bond_angstrom": 2.559}}, "largest_force_left_ev_angstrom": 0.037, "structure_from_learned_potential": {"lattice_angstrom": [[11.377, 0.0, 0.0], [0.0, 11.377, 0.0], [0.0, 0.0, 11.377]], "sites_fractional": [["Sc", 0.7968, 0.4181, 0.5198], ["Sc", 0.28, 0.2684, 0.5805], ["Sc", 0.9535, 0.4591, 0.0334], ["O", 0.0724, 0.5948, 0.0087], ["Sc", 0.0531, 0.9668, 0.3783], ["O", 0.515, 0.5058, 0.7761], ["O", 0.9903, 0.366, 0.8961], ["Sc", 0.3929, 0.0734, 0.0921], ["O", 0.8902, 0.8293, 0.8218], ["Sr", 0.4286, 0.5581, 0.166], ["O", 0.4891, 0.7276, 0.3147], ["Sc", 0.7941, 0.9948, 0.1779], ["Sr", 0.804, 0.276, 0.8611], ["O", 0.6349, 0.9593, 0.2772], ["O", 0.5144, 0.7401, 0.035], ["Sc", 0.3508, 0.805, 0.0112], ["O", 0.5164, 0.1581, 0.9916], ["Sc", 0.2648, 0.5299, 0.4358], ["Sc", 0.1516, 0.7343, 0.5942], ["Sc", 0.5894, 0.5822, 0.3644], ["Sr", 0.0415, 0.4603, 0.7048], ["Sr", 0.7102, 0.917, 0.8707], ["O", 0.1843, 0.8283, 0.9343], ["O", 0.1532, 0.8634, 0.2646], ["O", 0.3973, 0.9199, 0.4443], ["O", 0.4229, 0.5075, 0.3709], ["O", 0.2725, 0.6868, 0.1193], ["Sr", 0.4482, 0.3547, 0.9245], ["Sc", 0.9123, 0.2305, 0.2188], ["O", 0.6199, 0.4332, 0.2617], ["Sr", 0.9623, 0.9864, 0.6862], ["Sc", 0.8395, 0.73, 0.1274], ["Sc", 0.2301, 0.9562, 0.8224], ["O", 0.3801, 0.9688, 0.9275], ["Sr", 0.213, 0.2961, 0.2161], ["O", 0.2143, 0.5587, 0.6068], ["Sc", 0.7754, 0.9974, 0.4234], ["Sc", 0.5805, 0.4011, 0.6566], ["O", 0.624, 0.0378, 0.499], ["Sc", 0.0251, 0.7499, 0.8986], ["O", 0.693, 0.6618, 0.2245], ["O", 0.0491, 0.1392, 0.2861], ["Sc", 0.9952, 0.4933, 0.3325], ["O", 0.2128, 0.3376, 0.433], ["O", 0.4522, 0.1627, 0.2462], ["O", 0.5655, 0.2492, 0.7615], ["O", 0.8858, 0.9018, 0.3009], ["Sr", 0.0773, 0.0028, 0.0729], ["Sc", 0.6545, 0.1359, 0.6456], ["O", 0.8854, 0.1094, 0.0835], ["O", 0.9228, 0.0692, 0.4887], ["O", 0.4048, 0.3949, 0.6047], ["Sr", 0.6337, 0.2355, 0.1563], ["Sr", 0.816, 0.669, 0.6903], ["Sc", 0.3438, 0.5296, 0.7216], ["O", 0.4038, 0.9084, 0.1698], ["O", 0.01, 0.3837, 0.1856], ["Sc", 0.5786, 0.8148, 0.1853], ["Sc", 0.105, 0.7063, 0.1786], ["O", 0.645, 0.5269, 0.5205], ["O", 0.6305, 0.739, 0.7756], ["O", 0.8276, 0.5927, 0.0211], ["O", 0.9278, 0.3384, 0.4132], ["O", 0.3029, 0.4268, 0.0675], ["O", 0.1057, 0.2624, 0.6351], ["O", 0.7289, 0.8645, 0.0804], ["O", 0.2423, 0.1474, 0.0597], ["Sc", 0.326, 0.8107, 0.3225], ["O", 0.1584, 0.0613, 0.4893], ["Sc", 0.3029, 0.0125, 0.564], ["Sc", 0.4644, 0.0965, 0.8245], ["O", 0.3591, 0.6491, 0.8761], ["Sc", 0.5446, 0.6403, 0.8889], ["O", 0.2522, 0.4323, 0.8265], ["Sc", 0.8927, 0.7425, 0.4148], ["O", 0.3965, 0.1526, 0.5012], ["O", 0.0478, 0.6741, 0.7356], ["O", 0.31, 0.1146, 0.7324], ["Sc", 0.2357, 0.5504, 0.9706], ["O", 0.559, 0.9984, 0.7275], ["O", 0.2352, 0.875, 0.6652], ["Sc", 0.0434, 0.211, 0.4734], ["O", 0.9439, 0.6507, 0.2559], ["O", 0.9045, 0.5725, 0.4805], ["O", 0.0857, 0.0396, 0.8521], ["O", 0.8102, 0.4331, 0.6909], ["Sr", 0.5645, 0.8357, 0.5865], ["O", 0.7967, 0.3559, 0.0807], ["O", 0.7891, 0.0985, 0.7451], ["Sc", 0.7035, 0.504, 0.1174], ["O", 0.5715, 0.4974, 0.0102], ["O", 0.9886, 0.8052, 0.0751], ["Sc", 0.499, 0.0409, 0.3698], ["O", 0.7664, 0.8218, 0.5088], ["O", 0.6685, 0.2889, 0.5427], ["O", 0.2602, 0.7121, 0.449], ["Sr", 0.1546, 0.2348, 0.8677], ["O", 0.7738, 0.1407, 0.2883], ["O", 0.1535, 0.5512, 0.3007], ["Sr", 0.4978, 0.3175, 0.4064], ["O", 0.0256, 0.8217, 0.4972]]}, "structure_after_r2scan": {"lattice_angstrom": [[11.54, -0.001, -0.305], [-0.001, 11.314, 0.16], [-0.305, 0.16, 11.077]], "sites_fractional": [["Sc", 0.7738, 0.4128, 0.4522], ["Sc", 0.2436, 0.3093, 0.5877], ["Sc", 0.9613, 0.4744, 0.0422], ["O", 0.0912, 0.6018, 0.0281], ["Sc", 0.0428, 0.9601, 0.3803], ["O", 0.5119, 0.5061, 0.7591], ["O", 0.0244, 0.3993, 0.8993], ["Sc", 0.3963, 0.0859, 0.0894], ["O", 0.9057, 0.803, 0.802], ["Sr", 0.3839, 0.5491, 0.1298], ["O", 0.5111, 0.753, 0.3445], ["Sc", 0.7943, 0.004, 0.165], ["Sr", 0.8326, 0.2563, 0.8781], ["O", 0.6449, 0.9597, 0.2654], ["O", 0.5011, 0.7327, 0.042], ["Sc", 0.3531, 0.8233, 0.0408], ["O", 0.513, 0.1732, 0.992], ["Sc", 0.287, 0.5424, 0.4323], ["Sc", 0.1639, 0.7311, 0.6038], ["Sc", 0.5847, 0.59, 0.3644], ["Sr", 0.0124, 0.4613, 0.6778], ["Sr", 0.7279, 0.9031, 0.8574], ["O", 0.1962, 0.8352, 0.9538], ["O", 0.1536, 0.8655, 0.2859], ["O", 0.3876, 0.9474, 0.4483], ["O", 0.4338, 0.5025, 0.3346], ["O", 0.2917, 0.7253, 0.1763], ["Sr", 0.4414, 0.3593, 0.9037], ["Sc", 0.9091, 0.2393, 0.2099], ["O", 0.6722, 0.4342, 0.2969], ["Sr", 0.969, 0.9789, 0.6798], ["Sc", 0.8505, 0.7407, 0.139], ["Sc", 0.2365, 0.9629, 0.8301], ["O", 0.3922, 0.9734, 0.9384], ["Sr", 0.2124, 0.2809, 0.2228], ["O", 0.1835, 0.5526, 0.5781], ["Sc", 0.7656, 0.9781, 0.4184], ["Sc", 0.6304, 0.4094, 0.6752], ["O", 0.6193, 0.0415, 0.4869], ["Sc", 0.0428, 0.7486, 0.9058], ["O", 0.6978, 0.6658, 0.2308], ["O", 0.0418, 0.1308, 0.2819], ["Sc", 0.0265, 0.4746, 0.3485], ["O", 0.152, 0.3533, 0.4272], ["O", 0.4557, 0.1736, 0.2505], ["O", 0.5737, 0.2459, 0.7548], ["O", 0.8809, 0.8906, 0.2919], ["Sr", 0.0759, 0.0037, 0.0786], ["Sc", 0.6615, 0.1323, 0.644], ["O", 0.8856, 0.1161, 0.0628], ["O", 0.9072, 0.0589, 0.4813], ["O", 0.3764, 0.4298, 0.5618], ["Sr", 0.6263, 0.2593, 0.1593], ["Sr", 0.7857, 0.6559, 0.6872], ["Sc", 0.339, 0.5338, 0.6994], ["O", 0.4176, 0.9278, 0.1894], ["O", 0.0247, 0.3849, 0.1888], ["Sc", 0.5901, 0.8091, 0.1865], ["Sc", 0.1153, 0.7064, 0.1896], ["O", 0.6499, 0.5349, 0.5256], ["O", 0.6174, 0.7338, 0.7792], ["O", 0.8316, 0.6013, 0.0323], ["O", 0.9118, 0.3274, 0.3879], ["O", 0.2717, 0.4002, 0.0299], ["O", 0.0752, 0.2593, 0.638], ["O", 0.7289, 0.8647, 0.073], ["O", 0.2386, 0.1373, 0.0658], ["Sc", 0.3303, 0.8162, 0.3339], ["O", 0.1324, 0.0514, 0.5061], ["Sc", 0.2926, 0.035, 0.567], ["Sc", 0.4745, 0.0975, 0.8237], ["O", 0.3502, 0.6013, 0.8808], ["Sc", 0.5305, 0.6318, 0.8906], ["O", 0.2547, 0.3993, 0.7687], ["Sc", 0.8933, 0.7241, 0.4206], ["O", 0.3391, 0.1935, 0.5067], ["O", 0.1115, 0.6449, 0.7751], ["O", 0.3121, 0.1167, 0.7459], ["Sc", 0.1896, 0.5133, 0.9119], ["O", 0.5636, 0.9981, 0.7248], ["O", 0.2377, 0.8805, 0.6741], ["Sc", 0.0249, 0.2017, 0.4715], ["O", 0.9566, 0.6455, 0.2673], ["O", 0.9014, 0.5507, 0.4879], ["O", 0.0865, 0.0361, 0.8536], ["O", 0.7886, 0.4371, 0.7372], ["Sr", 0.5427, 0.8319, 0.5784], ["O", 0.8087, 0.3628, 0.0845], ["O", 0.7974, 0.0888, 0.7464], ["Sc", 0.7136, 0.5115, 0.1255], ["O", 0.5688, 0.4888, 0.0265], ["O", 0.9927, 0.8071, 0.0741], ["Sc", 0.5031, 0.0246, 0.3421], ["O", 0.7647, 0.8111, 0.5053], ["O", 0.6787, 0.2929, 0.5421], ["O", 0.3107, 0.712, 0.4883], ["Sr", 0.158, 0.2322, 0.8701], ["O", 0.7718, 0.1449, 0.2668], ["O", 0.1713, 0.5607, 0.2953], ["Sr", 0.4885, 0.312, 0.4293], ["O", 0.0271, 0.8031, 0.5068]]}, "run_times": ["r²SCAN and HSE06 on the channel's crystal in our DFT code (4 atoms): 11 s on 16 vCPUs (Intel Xeon).", "melt and quench of the insulator on the channel with PET-MAD, 10 runs (285 atoms): 1,134 to 2,320 s each on 16 vCPUs (AMD EPYC).", "r²SCAN relaxation of the stack in our DFT code, 10 runs (375 atoms): 450 to 1,058 s each on 16 vCPUs (Intel Xeon).", "melt, quench and vibrations of the glass with PET-MAD, on its energy's gradient, 6 runs (101 atoms): 3,189 to 3,337 s each on 4 vCPUs (AMD EPYC).", "r²SCAN relaxation of the glass in our DFT code, 6 runs (101 atoms): 95 to 565 s each on 16 vCPUs (AMD EPYC, Intel Xeon).", "levels of the glass in our DFT code, once with HSE06 and twice with dielectric-dependent PBE0, 6 runs (101 atoms): 229 to 600 s each on 16 vCPUs (AMD EPYC, Intel Xeon)."]}